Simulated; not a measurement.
{"formula": "Ca2MnAlS5", "space_group": "Cmc2_1", "property": "Bader charges", "method": {"name": "r²SCAN, with Bader's analysis of the density", "program": "our DFT code", "known_error": "In our tests on over 100 crystals, our DFT code's and VASP's mean charges of an element differed by 0.01 e in the median, and by about 0.3 e at most, in perchlorates, where our DFT code's match a calculation with all the electrons."}, "notes": ["Sites are numbered by element in the order of the structure's list, and are given only where an element's atoms differ by 0.05 e or more.", "A Bader charge is not an oxidation state: in a salt it's usually smaller, and in an alloy it also counts how the atoms share the space.", "Our own script averages the atoms' charges, and gives any maximum of the density on a bond between two like atoms of a non-metal or metalloid to those atoms.", "The remaining notes are on the crystal's structure and ground state.", "r²SCAN can choose the wrong magnetic order, or give one to a crystal that really has none."], "caution": "The crystal's structure or ground state is in some doubt; see the notes after the results.", "structure": {"cell": {"a": 3.684, "b": 17.119, "c": 11.858}, "sites": [["Ca", "4a", 0, 0.1007, 0], ["Ca", "4a", 0, 0.1214, 0.3436], ["Mn", "4a", 0, 0.2263, 0.6122], ["Al", "4a", 0, 0.4294, 0.2044], ["S", "4a", 0, 0.055, 0.5959], ["S", "4a", 0, 0.2718, 0.9777], ["S", "4a", 0, 0.2989, 0.2413], ["S", "4a", 0, 0.3655, 0.6635], ["S", "4a", 0, 0.4883, 0.3698]], "relaxed_in": "r²SCAN", "starting_structure": "a calculated one from the Alexandria database"}, "values": {"mean_charges_e": {"Ca": 1.54, "Mn": 1.32, "Al": 2.35, "S": -1.35}, "charges_of_unlike_sites_e": {"S1": -1.56, "S2": -1.12, "S3": -1.18, "S4": -1.36, "S5": -1.53}, "mean_basin_volumes_Å3": {"Ca": 13.7, "Mn": 10.7, "Al": 5.0, "S": 28.8}}, "ground_state": {"method": "r²SCAN", "program": "our DFT code", "energy_above_hull_meV_per_atom": 69, "magnetic_order": "antiferromagnetic"}, "notes_on_the_results": {"notes": ["The remaining notes are on the crystal's structure and ground state.", "Against the structure on which the magnetic orders were first compared, the lowest one's relaxation strains the crystal by up to 2.8% and shifts atoms by up to 0.14 Å.", "Calculated moments can open a gap as narrow as this crystal's in one that is really a metal, as r²SCAN's do in TaSe₂, though a real gap may also be wider."]}, "run_times": {"this_property": ["Our DFT code, r²SCAN single point with Bader charges (36 atoms, 120 k-points, spin-polarised): 1.8 min on 16 vCPUs (AMD EPYC)."]}}